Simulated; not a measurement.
{"material": "amorphous SiO₂/largely crystalline HfO₂ with an oxide layer of B", "family": "dipole layers between amorphous silica and largely crystalline hafnia", "design": {"dopant": "B", "codopant": null, "share": 50}, "added_cations_1e14_per_cm2": {"B": 7.26}, "method": "Learned potentials made this structure. NEP89 quenched the two films, and PET-MAD relaxed them, and then, with every mass set to 25 u, melted the middle of the stack at 5000 K, held it at 3200 K for 4.5 ps, cooled it to 1400 K in 9 ps and then to 100 K, and relaxed it. r²SCAN at 500 eV (PAW, Γ point, dipole correction) then relaxed it for up to 12 steps, towards 0.12 eV/Å. Atoms tagged 0 stayed where the potentials put them, and those tagged 2 moved as one body. A threshold shift is the vacuum step of a blank, which is the same stack with a layer of HfO₂, less this stack's.", "check_against_measurements": "This method missed its check: for six elements, differences between mean shifts were 0.32 V off, where 0.25 was allowed and predicting no change gives 0.44. That supports a large change's direction, and not its size. The other quantities are unchecked. No measured shift was compared for B.", "limits": "There is no silicon channel, gate metal or fixed charge, and the layer was put at the interface by hand. The potentials have no explicit long-range electrostatics. PET-MAD's energies favour large dipoles more than r²SCAN's do, so it probably exaggerates differences between layers. The slab's free faces can set its gap.", "note": "This is one small glass. Its step scatters by about 0.8 V from glass to glass, so only the mean of many is a prediction. A state's shares are as the DFT code divides it among the atoms, and another division would give other shares.", "caution": "Some of these results are doubtful; see the notes after them.", "zero_of_the_shifts": "The blank only adds HfO₂ to HfO₂, which should shift nothing, yet its vacuum step lies 0.26 ± 0.05 V from that of the stack with no layer, for an unknown cause. So the zero of these shifts is unsure by about that much, and those from the blank were mostly more negative than the measured ones. This layer's mean shift is negative from the blank and positive from the stack with no layer, so the calculation doesn't show which way it moves a threshold.", "threshold_shift_of_all_cells_V": {"mean": -0.07, "standard_error": 0.08, "cells": 127, "mean_from_the_stack_with_no_layer": 0.189}, "r2SCAN": {"vacuum_step_hafnia_less_silica_eV": 0.652, "slab_gap_eV": 2.981, "highest_filled_state_shares": {"Si": 0.0, "O": 0.94, "Hf": 0.04, "B": 0.03}, "lowest_empty_state_shares": {"Si": 0.33, "O": 0.66, "Hf": 0.0, "B": 0.0}, "threshold_shift_V": -2.627, "largest_force_left_eV_per_angstrom": 0.527, "dopants": {"B": {"effective_coordination_number": 2.88, "oxygen_bond_angstrom": 1.372, "share_of_its_oxygens_on_Si": 0.29, "share_of_its_oxygens_on_Hf": 0.67}}, "Si_O_Si_bridges": 43, "oxygens_on_one_Si": 9, "O_O_bonds": 0}, "structure_from_the_learned_potentials": {"cell_angstrom": [10.5, 10.5, 29.0], "elements": "Si Si O O O Si O Si Si O O Si O O Si O O O O O O Si O O Si Si Si Si O O O Si O O O O Si O Si O O O O O Si O O O Si O O Si O Si O O Si O O O Si O Si O O O O O Si O Si O O O O Hf O Hf O Hf O O Hf O Hf Hf O O Hf O O O Hf O Hf O Hf O O O Hf O Hf O Hf Hf O Hf O O O O O O O O O O O O Hf O O O O Hf Hf O O Hf O O O Hf Hf Hf O Hf O O Hf O O O B O O O O B B B O O B O O O O B B B O O", "tags": "01101100010001111011011010111101100111011111110010010011101000001100010021211111222212222112121221111122111221211121212122121212122221222111221111111111111111111111", "positions_angstrom": [[5.265, 9.789, 6.38], [7.565, 5.781, 9.403], [1.367, 6.002, 13.6], [4.364, 3.748, 6.785], [8.639, 5.284, 10.524], [1.114, 3.378, 15.235], [2.082, 4.79, 7.436], [4.171, 7.804, 8.394], [0.012, 1.104, 7.107], [3.406, 9.383, 12.028], [4.382, 6.175, 8.113], [0.307, 8.926, 6.116], [2.952, 1.602, 7.59], [8.485, 1.279, 14.862], [9.274, 8.092, 11.538], [6.908, 10.123, 14.215], [6.305, 5.396, 12.533], [5.263, 8.869, 7.758], [9.321, 2.889, 11.01], [9.644, 9.351, 12.465], [6.665, 4.502, 8.906], [3.763, 7.931, 11.465], [1.78, 2.927, 9.332], [0.81, 10.486, 6.219], [0.55, 9.712, 13.217], [8.231, 9.89, 6.353], [1.251, 6.135, 11.993], [6.498, 6.867, 11.84], [2.02, 3.031, 13.913], [1.239, 0.213, 12.132], [0.596, 0.721, 8.606], [5.435, 4.123, 12.149], [10.166, 4.164, 14.835], [3.448, 6.298, 5.745], [4.139, 8.991, 5.454], [7.902, 7.533, 12.215], [2.761, 0.296, 11.648], [6.638, 3.103, 11.295], [2.056, 1.378, 8.924], [2.674, 6.718, 11.473], [9.124, 8.358, 9.948], [1.404, 8.332, 13.461], [6.518, 6.706, 10.212], [5.802, 2.396, 16.278], [9.958, 4.322, 10.477], [3.545, 1.492, 12.381], [1.498, 8.148, 5.325], [10.365, 4.466, 8.912], [8.146, 2.653, 12.102], [6.758, 9.815, 5.694], [2.825, 8.132, 7.536], [5.785, 3.488, 9.765], [8.307, 6.558, 8.205], [2.994, 7.885, 5.928], [4.075, 8.154, 9.915], [2.845, 0.559, 10.047], [3.492, 2.397, 13.722], [8.932, 0.849, 6.744], [0.014, 7.075, 11.582], [9.318, 9.075, 5.427], [3.603, 5.219, 7.005], [0.397, 2.699, 6.997], [4.455, 2.186, 7.392], [5.073, 0.924, 6.555], [4.645, 4.176, 10.709], [0.746, 4.708, 11.379], [5.297, 2.321, 8.791], [10.45, 8.149, 7.534], [1.056, 3.74, 8.106], [5.136, 7.599, 12.244], [9.045, 8.014, 8.364], [8.076, 9.159, 7.786], [2.07, 5.766, 23.615], [2.261, 7.224, 19.475], [9.066, 5.766, 23.612], [9.837, 0.551, 16.112], [8.183, 5.144, 15.266], [4.077, 6.146, 19.61], [0.705, 2.115, 16.113], [8.858, 8.652, 18.33], [9.059, 2.957, 23.671], [2.064, 0.516, 23.621], [0.317, 1.808, 23.249], [0.32, 0.554, 21.666], [9.763, 6.092, 16.492], [9.072, 9.645, 22.152], [9.07, 0.518, 23.623], [0.316, 3.281, 21.863], [3.818, 7.056, 23.248], [7.418, 4.161, 18.222], [5.771, 7.023, 19.209], [5.567, 8.206, 23.675], [7.354, 5.894, 19.487], [5.563, 0.516, 23.608], [1.794, 8.803, 18.34], [7.325, 0.549, 21.665], [2.068, 4.394, 22.144], [9.186, 4.68, 20.095], [1.959, 4.708, 19.904], [3.804, 2.626, 17.986], [5.415, 3.857, 17.61], [6.944, 7.139, 15.071], [9.063, 4.392, 22.146], [7.304, 5.802, 21.665], [0.309, 6.059, 19.604], [9.143, 3.192, 18.629], [1.889, 4.396, 16.196], [5.56, 4.396, 22.148], [2.07, 2.958, 23.672], [9.009, 7.224, 19.857], [2.068, 8.208, 23.674], [5.123, 0.121, 16.421], [0.222, 7.398, 17.925], [5.533, 9.578, 20.049], [7.322, 8.527, 21.863], [1.752, 9.975, 19.925], [5.563, 5.764, 23.626], [10.393, 4.795, 17.902], [3.806, 0.547, 21.66], [3.003, 9.627, 17.072], [5.568, 9.638, 22.144], [5.56, 2.956, 23.672], [8.885, 10.016, 20.015], [3.819, 8.523, 21.855], [8.302, 3.701, 13.323], [3.812, 1.807, 23.241], [2.222, 3.682, 18.079], [3.815, 3.27, 21.847], [5.539, 4.602, 19.945], [7.317, 7.056, 23.25], [0.32, 8.527, 21.853], [0.322, 5.804, 21.661], [7.31, 3.276, 21.853], [0.122, 0.731, 19.592], [0.32, 7.06, 23.243], [2.069, 9.644, 22.146], [3.822, 5.8, 21.664], [6.729, 8.97, 15.841], [0.735, 2.485, 18.973], [3.788, 5.154, 17.946], [7.313, 1.81, 23.244], [9.073, 8.206, 23.675], [3.936, 1.574, 15.015], [6.881, 0.864, 19.287], [7.719, 0.664, 13.932], [9.088, 1.469, 17.742], [0.447, 10.395, 14.616], [0.117, 9.941, 17.947], [5.91, 5.19, 16.131], [8.854, 4.253, 14.439], [1.041, 7.218, 14.182], [6.844, 5.868, 15.502], [4.813, 8.365, 16.191], [6.91, 9.314, 18.072], [7.847, 0.887, 20.258], [0.279, 7.247, 15.275], [4.636, 3.541, 13.373], [8.735, 9.235, 16.323], [8.206, 6.762, 17.537], [6.339, 10.063, 19.135], [4.237, 9.511, 16.544], [4.953, 1.425, 15.947], [7.775, 1.19, 12.602], [8.849, 1.905, 20.257]]}, "structure_after_r2SCAN": {"cell_angstrom": [10.5, 10.5, 29.0], "elements": "Si Si O O O Si O Si Si O O Si O O Si O O O O O O Si O O Si Si Si Si O O O Si O O O O Si O Si O O O O O Si O O O Si O O Si O Si O O Si O O O Si O Si O O O O O Si O Si O O O O Hf O Hf O Hf O O Hf O Hf Hf O O Hf O O O Hf O Hf O Hf O O O Hf O Hf O Hf Hf O Hf O O O O O O O O O O O O Hf O O O O Hf Hf O O Hf O O O Hf Hf Hf O Hf O O Hf O O O B O O O O B B B O O B O O O O B B B O O", "tags": "01101100010001111011011010111101100111011111110010010011101000001100010021211111222212222112121221111122111221211121212122121212122221222111221111111111111111111111", "positions_angstrom": [[5.265, 9.789, 6.38], [7.562, 5.79, 9.403], [1.195, 6.275, 13.643], [4.364, 3.748, 6.785], [8.655, 5.339, 10.517], [1.083, 3.46, 15.284], [2.082, 4.79, 7.436], [4.171, 7.804, 8.394], [0.012, 1.104, 7.107], [3.298, 9.45, 12.032], [4.382, 6.175, 8.113], [0.307, 8.926, 6.116], [2.952, 1.602, 7.59], [8.033, 1.573, 15.186], [9.306, 8.155, 11.477], [6.941, 10.156, 14.333], [6.212, 5.553, 12.495], [5.263, 8.869, 7.758], [9.345, 2.991, 11.142], [9.599, 9.53, 12.207], [6.665, 4.502, 8.906], [3.783, 8.032, 11.491], [1.789, 2.932, 9.319], [0.81, 10.486, 6.219], [0.306, 9.963, 13.213], [8.231, 9.89, 6.353], [1.265, 6.271, 12.039], [6.524, 6.986, 11.794], [2.088, 3.284, 13.974], [1.205, 0.482, 12.303], [0.596, 0.721, 8.606], [5.437, 4.218, 12.138], [10.154, 4.024, 14.677], [3.448, 6.298, 5.745], [4.139, 8.991, 5.454], [7.976, 7.527, 12.19], [2.698, 0.406, 11.728], [6.656, 3.181, 11.333], [2.056, 1.378, 8.924], [2.766, 6.768, 11.646], [9.082, 8.381, 9.908], [1.215, 8.645, 13.556], [6.525, 6.762, 10.172], [5.473, 2.665, 16.561], [9.982, 4.385, 10.51], [3.536, 1.601, 12.407], [1.498, 8.148, 5.325], [10.365, 4.466, 8.912], [8.16, 2.789, 12.25], [6.758, 9.815, 5.694], [2.825, 8.132, 7.536], [5.791, 3.491, 9.783], [8.307, 6.558, 8.205], [2.994, 7.885, 5.928], [4.004, 8.161, 9.908], [2.782, 0.6, 10.107], [3.488, 2.543, 13.735], [8.932, 0.849, 6.744], [0.132, 7.257, 11.474], [9.318, 9.075, 5.427], [3.603, 5.219, 7.005], [0.397, 2.699, 6.997], [4.455, 2.186, 7.392], [5.073, 0.924, 6.555], [4.644, 4.2, 10.693], [0.763, 4.85, 11.39], [5.297, 2.321, 8.791], [10.45, 8.149, 7.534], [1.056, 3.74, 8.106], [5.237, 7.854, 12.176], [9.045, 8.014, 8.364], [8.076, 9.159, 7.786], [1.921, 6.53, 23.756], [2.086, 7.891, 19.574], [8.917, 6.53, 23.752], [9.634, 0.95, 16.248], [8.274, 5.264, 15.409], [3.867, 6.752, 19.718], [0.778, 2.052, 15.969], [8.725, 9.28, 18.7], [8.91, 3.72, 23.812], [1.916, 1.279, 23.762], [0.168, 2.571, 23.39], [0.172, 1.318, 21.806], [9.267, 7.066, 16.615], [8.923, 10.409, 22.292], [8.922, 1.281, 23.764], [0.167, 4.044, 22.004], [3.669, 7.819, 23.388], [7.161, 4.751, 18.409], [5.513, 7.727, 19.494], [5.418, 8.969, 23.815], [7.086, 6.543, 19.685], [5.414, 1.279, 23.748], [1.629, 9.459, 18.484], [7.176, 1.312, 21.806], [1.92, 5.157, 22.285], [9.034, 5.335, 20.199], [1.822, 5.405, 20.02], [3.7, 3.165, 18.444], [5.264, 4.287, 17.742], [7.316, 7.332, 15.447], [8.914, 5.155, 22.286], [7.155, 6.566, 21.806], [0.092, 6.698, 19.708], [8.979, 3.916, 18.637], [1.73, 4.443, 16.363], [5.412, 5.159, 22.289], [1.921, 3.722, 23.813], [8.883, 7.856, 20.114], [1.919, 8.972, 23.814], [5.075, 0.301, 16.439], [-0.012, 8.092, 18.107], [5.438, 10.348, 20.178], [7.173, 9.29, 22.003], [1.619, 10.703, 20.021], [5.414, 6.527, 23.767], [10.014, 5.599, 17.868], [3.657, 1.31, 21.801], [2.955, 9.863, 17.12], [5.419, 10.401, 22.285], [5.411, 3.72, 23.813], [8.931, 10.61, 20.192], [3.67, 9.286, 21.995], [8.164, 3.926, 13.392], [3.664, 2.57, 23.382], [2.159, 4.245, 18.308], [3.666, 4.034, 21.987], [5.363, 5.282, 20.13], [7.168, 7.819, 23.39], [0.172, 9.29, 21.993], [0.173, 6.567, 21.801], [7.161, 4.04, 21.994], [-0.032, 1.42, 19.739], [0.172, 7.823, 23.384], [1.92, 10.408, 22.287], [3.673, 6.563, 21.804], [6.724, 9.255, 16.13], [0.533, 3.201, 19.043], [3.721, 5.681, 18.01], [7.164, 2.573, 23.384], [8.924, 8.969, 23.816], [3.92, 1.702, 15.014], [6.726, 1.68, 19.426], [7.602, 0.828, 14.14], [8.968, 2.218, 17.684], [-0.312, 10.612, 14.492], [-0.049, 10.616, 18.07], [5.905, 5.397, 16.069], [8.868, 4.364, 14.524], [0.863, 7.493, 14.22], [6.975, 5.984, 15.6], [4.875, 8.526, 16.523], [6.881, 10.116, 18.232], [7.523, 1.896, 20.489], [0.122, 7.498, 15.322], [4.684, 3.625, 13.376], [8.744, 9.393, 16.551], [7.762, 7.496, 17.929], [6.239, 10.843, 19.278], [4.222, 9.687, 16.691], [4.835, 1.631, 16.047], [7.816, 1.34, 12.809], [8.668, 2.653, 20.361]]}, "notes_on_the_results": {"known_limit": "The melt's height was fixed by an assumed volume for each oxide, mostly near its crystal's, so the added thickness largely repeats that input, and says little about which volumes suit a glass. Also, the blank's own HfO₂ opens about two Si–O–Si bridges a cell, and leaves about four more oxygens on one Si, so a gain in bridges against the blank needn't mean that a layer makes any. "}, "run_times": ["melt and quench of 2 cells with the learned potential PET-MAD, 64 runs (164 atoms): 2,351 to 4,803 s each on 4 vCPUs (AMD EPYC, Intel Xeon).", "r²SCAN relaxation, 128 runs (164 atoms): 96 to 655 s each on 16 vCPUs (AMD EPYC, Intel Xeon).", "HSE06 single point, 4 runs (164 atoms): 414 to 902 s each on 16 vCPUs (AMD EPYC, Intel Xeon)."]}